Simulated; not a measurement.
{"formula": "MoTe2", "space_group": "P2_1/m", "property": "dilute substitutional solute", "of": {"solute": "Ti"}, "method": {"name": "r²SCAN+rVV10 supercell, relaxed in a fixed cell and corrected for its strain", "program": "dft", "known_error": "In pure non-magnetic metals, plain r²SCAN missed 22 measured heats of solution by 0.13 eV on average and up to 0.5, 32 changes of volume by 0.6 Å³ and up to 3.8, with transition metals' the worst, and 18 bindings with a vacancy by 0.07 eV and up to 0.2, and all three heats at saturation were 0.3 to 0.7 eV too high; no compound was checked."}, "notes": ["One atom of Ti took the place of one of Mo or Te in a supercell of 48 atoms that repeats every 9.4 Å, and the atoms were relaxed in the fixed cell. Each of six unlike sites was calculated.", "An element's sites are numbered in the order in which the structure lists them.", "The values leave out spin–orbit coupling."], "values": {"replaces": "Mo", "site": ["Mo", "2e", 0.1791, 0.25, 0.4929], "heat_of_solution_from_its_element_eV": -1.81, "chemical_potential_of_the_replaced_atom_for_that_heat_from_its_element_eV": -0.87, "heat_of_solution_at_saturation_eV": 0.68, "change_of_volume_Å3_per_solute_atom": 1.4}, "structure": {"cell": {"a": 6.321, "b": 3.493, "c": 14.178, "beta": 92.65}, "sites": [["Mo", "2e", 0.1791, 0.25, 0.4929], ["Mo", "2e", 0.6807, 0.25, 0.0074], ["Te", "2e", 0.0838, 0.25, 0.1022], ["Te", "2e", 0.4078, 0.25, 0.8549], ["Te", "2e", 0.5614, 0.25, 0.3976], ["Te", "2e", 0.9356, 0.25, 0.645]], "relaxed_in": "r²SCAN+rVV10", "starting_structure": "a calculated one from the Materials Project"}, "ground_state": {"method": "r²SCAN+rVV10", "program": "dft", "energy_above_hull_meV_per_atom": 15, "magnetic_order": "none"}, "notes_on_the_results": {"notes": ["Its heat of solution on Mo1 is −1.81 eV, counted from ω-Ti (space group P6/mmm, lower in r²SCAN+rVV10 than its usual form), so dissolving it gives off heat. That is for the growth of the host that favours the solute most, with a chemical potential, counted from the element at 0 K, of −0.87 eV for Mo, in equilibrium with elemental Te. The heat would be −1.76 eV on Mo2, 1.22 eV on Te3, 1.24 eV on Te1, 1.65 eV on Te2 and 1.66 eV on Te4, in the growth that favours each. So those differences needn't be site preferences. The Ti prefers the site of Mo1 to that of Te3 by 3.32 eV where the host is grown poorest in Mo, and the site of Mo1 to that of Te3 by 2.44 eV where it is poorest in Te. At saturation the heat on Mo1 is 0.68 eV, with chemical potentials, counted from the elements at 0 K, of −1.91 eV for Ti and −0.29 eV for Mo, in equilibrium with solid TiTe₂ from the Materials Project. The higher the heat at saturation, the less dissolves.", "With the Ti on Mo1, relaxing moves the nearest atoms: 6 Te by 0.02 Å outwards on average; 2 Mo by 0.01 Å outwards. The Ti ends 0.07 Å off the site, and as nearest neighbours has 6 Te at 2.72 to 2.82 Å and 2 Mo at 2.93 Å. By the cell's stress and the host's bulk modulus, each atom of Ti would swell the crystal by 1.4 Å³, or 6% of a mean atom's volume. The Ti has next to no moment.", "On Mo2 the Ti would change the volume by +1.8 Å³, and has 6 Te at 2.72 to 2.82 Å and 2 Mo at 2.93 Å. On Te3 it would change the volume by −1.1 Å³, and has 3 Mo at 2.60 to 2.74 Å and 2 Te at 3.00 Å. On Te1 it would change the volume by −0.8 Å³, and has 3 Mo at 2.61 to 2.73 Å and 2 Te at 3.00 Å. On Te2 it would change the volume by −7.2 Å³, and has 3 Mo at 2.50 to 2.66 Å.", "No site between the atoms was calculated. Each cell was relaxed again after the Ti had been pushed 0.3 Å off its place, so that no symmetry could hold it. That gained no more than 0.02 eV. A lower form may still have been missed. Zero-point motion and the entropy of vibrations are left out.", "The remaining notes are on the crystal's structure and ground state.", "The crystal lies 15 meV per atom above another structure of this formula, a measured one (COD 9009147) in space group P6_3/mmc."]}, "run_times": {"this_property": ["Choice of a supercell: 3 s on 16 vCPUs (Intel Xeon).", "r²SCAN+rVV10 single point (12 atoms, 480 k-points): 21 s on 16 vCPUs (AMD EPYC).", "r²SCAN+rVV10 single point, 14 runs: from 19 s (12 atoms, 480 k-points) to 2.7 min (48 atoms, 120 k-points) on 16 vCPUs (AMD EPYC), summing to 21 min.", "r²SCAN+rVV10 relaxation in a fixed cell, 18 runs (48 atoms, 16 k-points): from 36 s (6 steps) to 2.6 min (9 steps) on 16 vCPUs (AMD EPYC), summing to 26 min.", "Together these used 13 vCPU-hours.", "Its runs, timed or not, include those on the perfect crystal, but not any shared ones behind its elements' energies and its competing phases."]}}